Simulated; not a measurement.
{"formula": "BaPo(BO3)2", "space_group": "R-3", "property": "refractive index and optical absorption", "method": {"name": "r²SCAN by independent particles, moved to HSE06's gap, without excitons, local fields, phonons or spin–orbit coupling", "program": "dft", "known_error": "In our tests on 54 crystals with direct gaps over 1.2 eV, it missed the refractive index measured below the gap by 3% on average, while Abbe numbers were about a quarter too high, and absorption near the edge was often only half the measured."}, "notes": ["Local fields, which are strong in a molecule or a molecular ion, would lower the index most along its bonds, and can halve the birefringence. If p, d or f levels of Po form a band edge, spin–orbit coupling mixes them, which can shrink the spread between polarisations.", "The onsets share the error of HSE06's gap. We have no test against measurement on compounds of Po or At, and in our tests on 56 of Tl, Pb or Bi, HSE06 without spin–orbit coupling missed the measured gap by 0.5 eV on average, and was usually too wide.", "Coordinates of k are in the reciprocal axes of the conventional cell.", "The remaining notes are on the crystal's structure and ground state.", "Nearly all the compounds of Po from which the hull is built are copies of like elements' compounds, so a missing competing phase is likelier than usual.", "Without spin–orbit coupling, the gap in r²SCAN of a compound of Pb, Bi or Po can be far wider than the real one, as it is in PbTe and Bi₂Te₃.", "With spin–orbit coupling a gap in r²SCAN is usually too narrow, so it needn't be nearer the real one than the gap without."], "caution": "Some of these results are doubtful; see the notes after them.", "values": {"refractive_index_at_long_wavelengths": 1.9, "electronic_permittivity": 3.61, "refractive_index_at_589_nm": 1.94, "refractive_index_at_589_nm_by_polarisation": {"across c": 1.98, "along c": 1.88}, "birefringence_at_long_wavelengths": 0.089, "birefringence_at_589_nm": 0.102, "abbe_number": 29, "onset_of_direct_absorption_at_1_per_μm_eV": 4.72, "onset_above_band_gap_eV": 0.0, "onset_of_direct_absorption_at_10_per_μm_eV": 4.93, "direct_absorption_at_589_nm_per_μm": 0, "efficiency_of_an_ideal_solar_cell_0.5_μm_thick_by_direct_absorption_percent": 0.0}, "structure": {"cell": {"a": 5.2, "c": 18.345}, "sites": [["Ba", "3a", 0, 0, 0], ["B", "6c", 0, 0, 0.2374], ["Po", "3b", 0, 0, 0.5], ["O", "18f", 0.0468, 0.2852, 0.24]], "relaxed_in": "r²SCAN", "starting_structure": "a guess, made by putting other elements into another crystal's structure, with its cell estimated from like compounds, by learned potentials and a fit to DFT's volumes"}, "ground_state": {"method": "r²SCAN", "program": "dft", "energy_above_hull_meV_per_atom": 20, "magnetic_order": "none"}, "notes_on_the_results": {"notes": ["Every transition is moved up by 0.77 eV, which makes the least direct gap 4.72 eV, as in HSE06. That is also its band gap.", "The transition across r²SCAN's least direct gap, at the zone-boundary point k = (0.5, 0, 0.5), is allowed: its Kane energy 2|p|²/m is 1.34 eV, as a mean over polarisations (2.0 across c and 0.00 along c).", "Some polarisation reaches 1 per μm at 4.72 eV, and at 5.13 eV all of them do, a spread of 0.41 eV. By axis, it is first reached at 4.72 eV across c and 5.13 eV along c.", "Up to 12 eV, the mean ε₂, smoothed by 0.1 eV, has 7 peaks, of which the lowest in energy and the most prominent are 3.5 at 5.3 eV, 3.2 at 5.9 eV, 4.8 at 7.4 eV and 3.6 at 10.6 eV.", "Spin–orbit coupling, which is left out, narrows the least direct gap by 0.90 eV, and may move the onsets by as much."]}, "run_times": {"this_property": ["HSE06 single point with band energies (10 atoms, 36 k-points, bands at 4 k-points): 21 s on 16 vCPUs (Intel Xeon).", "r²SCAN single point with independent-particle optics, 2 runs (10 atoms, 162 k-points): 15 s (1 k-point for the optics, 24 empty bands) and 16 min (36 empty bands, k·p interpolation between the k-points) on 4 vCPUs (Intel Xeon).", "Together these used 70 vCPU-minutes."]}}